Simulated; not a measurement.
{"formula": "CsHoCdTe3", "space_group": "Cmcm", "property": "band gap", "method": {"name": "HSE06, without phonons or spin–orbit coupling, but for the values that name the coupling", "program": "our DFT code", "known_error": "In our tests on six semiconductors with 4f electrons in the core, HSE06's gap was narrower than the measured one, mostly an edge of absorption, by 0.35 eV on average and by up to 0.6."}, "notes": ["Real 4f levels can lie within the gap, and absorb light below it.", "Coordinates of k are in the reciprocal axes of the conventional cell.", "The remaining notes are on the crystal's structure and ground state.", "Ho is calculated as trivalent, with its 4f electrons held in the core, so their moment and levels are left out. Its PAW file is pslibrary's, regenerated with an added f projector that was set by agreement with VASP.", "The ground state's values with spin–orbit coupling are our DFT code's without it, plus the changes that VASP finds in r²SCAN, since our DFT code can't add it with our PAW files that hold 4f electrons in the core."], "caution": "The crystal's structure or ground state is in some doubt; see the notes after the results.", "structure": {"cell": {"a": 4.476, "b": 16.729, "c": 11.731}, "sites": [["Cs", "4c", 0, 0.2512, 0.25], ["Ho", "4a", 0, 0, 0], ["Cd", "4c", 0, 0.5414, 0.25], ["Te", "4c", 0, 0.936, 0.25], ["Te", "8f", 0, 0.3758, 0.5442]], "relaxed_in": "r²SCAN+rVV10", "starting_structure": "a measured one from the Crystallography Open Database"}, "values": {"band_gap_eV": 2.19, "gap_type": "indirect", "valence_top_at": "Γ", "conduction_bottom_at": "zone-boundary point k = (0, 1, 0)", "least_direct_gap_eV": 2.26, "least_direct_gap_at": "Γ", "band_gap_with_spin_orbit_eV": 1.94, "least_direct_gap_with_spin_orbit_eV": 2.01}, "ground_state": {"method": "r²SCAN+rVV10", "program": "our DFT code", "energy_above_hull_meV_per_atom": 0, "band_gap_eV": 1.83, "band_gap_with_spin_orbit_eV": 1.58, "magnetic_order_without_4f_moments": "none"}, "notes_on_the_results": {"notes": ["The gap with spin–orbit coupling is HSE06's, less the 0.25 eV that the coupling takes from the gap in VASP's r²SCAN on this structure. That is only an estimate, and may be too wide, since VASP's band edges weren't searched for. The least direct gap with it is estimated in the same way. The coupling can't be added in our DFT code, since our PAW files with 4f electrons in the core are only scalar-relativistic.", "The remaining notes are on the crystal's structure and ground state.", "The ground state's band edges weren't searched for again with spin–orbit coupling, so its gap with that may be too wide."]}, "run_times": {"this_property": ["Our DFT code, HSE06 single point with band energies (12 atoms, 24 k-points, bands at 3 k-points): 3.0 min on 16 vCPUs (AMD EPYC)."]}}